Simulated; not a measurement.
{"formula": "Sr2SiSe2S2", "space_group": "P2_1/m", "property": "Bader charges", "method": {"name": "r²SCAN+rVV10, with Bader's analysis of the density", "program": "our DFT code", "known_error": "In our tests on over 100 crystals, our DFT code's and VASP's mean charges of an element differed by 0.01 e in the median, and by about 0.3 e at most, in perchlorates, where our DFT code's match a calculation with all the electrons."}, "notes": ["A Bader charge is not an oxidation state: in a salt it's usually smaller, and in an alloy it also counts how the atoms share the space.", "Our own script averages the atoms' charges, and gives any maximum of the density on a bond between two like atoms of a non-metal or metalloid to those atoms.", "The remaining notes are on the crystal's structure and ground state.", "The gap in r²SCAN+rVV10 is typically 20 to 30% too narrow, by our tests."], "structure": {"cell": {"a": 6.635, "b": 6.933, "c": 8.359, "beta": 108.62}, "sites": [["Sr", "2e", 0.2057, 0.25, 0.4212], ["Sr", "2e", 0.2829, 0.25, 0.9507], ["Si", "2e", 0.724, 0.25, 0.7961], ["Se", "4f", 0.5022, 0.0039, 0.2685], ["S", "2e", 0.8919, 0.25, 0.0586], ["S", "2e", 0.9197, 0.25, 0.6383]], "relaxed_in": "r²SCAN+rVV10", "starting_structure": "a calculated one, made by putting other elements into a structure from the Materials Project or the Crystallography Open Database and relaxing it with the learned potential PET-OMat"}, "values": {"mean_charges_e": {"Sr": 1.56, "Si": 2.5, "Se": -1.34, "S": -1.47}, "mean_basin_volumes_Å3": {"Sr": 19.5, "Si": 6.5, "Se": 33.8, "S": 34.5}}, "ground_state": {"method": "r²SCAN+rVV10", "program": "our DFT code", "energy_above_hull_meV_per_atom": 43, "magnetic_order": "none"}, "notes_on_the_results": {"notes": ["The remaining notes are on the crystal's structure and ground state.", "The crystal lies 43 meV per atom above another structure of this formula, one built by analogy with a form of Ba₂SiSe₂S₂, in space group P2_1/m too but with its atoms arranged differently."]}, "run_times": {"this_property": ["Our DFT code, r²SCAN+rVV10 single point with Bader charges (14 atoms, 120 k-points): 18 s on 16 vCPUs (AMD EPYC)."]}}